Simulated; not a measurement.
{"formula": "La3Ge4", "space_group": "Cmcm", "property": "plasma frequency and Fermi velocity", "method": {"name": "r²SCAN", "program": "The DFT code and BoltzTraP2 26.3.1", "known_error": "In our tests on 28 metals, its plasma frequencies missed the measured ones by 13% in the median and were mostly too high, most of all in the magnets Fe and FeSn, at 1.7 and 2.6 times the measured."}, "notes": ["BoltzTraP2 interpolated the bands from 303 irreducible k-points. The sums over the Fermi surface are at 300 K, without spin–orbit coupling. The plasma frequency is Drude's, unscreened. All electrons are taken to have one mean free path λ, which isn't calculated. Correlations that make electrons heavier are left out."], "values": {"plasma_frequency_eV": 2.21, "rms_fermi_velocity_1e5_m_per_s": 3.39, "resistivity_times_mean_free_path_1e-16_ohm_m2": 37.2, "lowest_plasma_frequency_eV": 1.65, "highest_plasma_frequency_eV": 2.51, "resistivity_times_mean_free_path_along_best_axis_1e-16_ohm_m2": 28.3, "resistivity_times_mean_free_path_along_worst_axis_1e-16_ohm_m2": 66.2}, "structure": {"cell": {"a": 4.377, "b": 11.198, "c": 14.78}, "sites": [["La", "4c", 0, 0.0337, 0.25], ["La", "8f", 0, 0.325, 0.0957], ["Ge", "4a", 0, 0, 0], ["Ge", "4c", 0, 0.7542, 0.25], ["Ge", "8f", 0, 0.3867, 0.61]], "relaxed_in": "r²SCAN", "starting_structure": "a calculated one from the Open Quantum Materials Database"}, "ground_state": {"method": "r²SCAN", "program": "dft", "energy_above_hull_meV_per_atom": 29, "magnetic_order": "none"}, "notes_on_the_results": {"notes": ["The plasma frequency is 2.51 eV along c, 2.38 along a and 1.65 along b, with a root mean square of 2.21. On their own k-mesh, these sums have 0.42 states per eV and atom at the Fermi level.", "The resistivity times λ is 28.3 × 10⁻¹⁶ Ω m² along c, 33.1 along a and 66.2 along b, with a harmonic mean of 37.2."]}, "run_times": {"this_property": ["r²SCAN single point with band energies, 5 runs (14 atoms, 180 k-points): from 16 s (bands at 60 k-points) to 68 s (bands at 320 k-points) on 16 vCPUs (AMD EPYC), summing to 3.5 min.", "BoltzTraP2, band interpolation and Boltzmann transport, 3 runs (14 atoms, 7 bands): from 3 s (60 irreducible k-points) to 3 s (303 irreducible k-points) on 4 vCPUs (AMD EPYC), summing to 9 s.", "Together these used 56 vCPU-minutes."]}}